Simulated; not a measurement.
{"formula": "Rb2MoS4", "space_group": "Pnma", "property": "orbital make-up of the electronic states", "method": {"name": "r²SCAN+rVV10, with Löwdin's projections of the states", "program": "our DFT code", "known_error": "In our tests on 61 crystals, our DFT code and VASP agreed within 0.05 eV on a centre and 1 point on a share nine times in ten, but another choice of orbitals often changes a share by 10 to 60% of itself, and typically moves a centre by 0.1 eV, or by 0.3 for an early metal's d and 0.7 for a metal's p."}, "notes": ["Our DFT code projects the states on free atoms' orbitals, made orthogonal by Löwdin's method, and our own script averages over energy, so counts and shares are approximate.", "A shell's centre is the mean energy of the middle 80% of its filled states, over all its element's atoms, and its marks are the means around their 10% and 90% points. Its count includes its share of the bonds, so a formally empty shell has one too.", "Energies are from the valence-band top, and states are counted down to −17 eV. A shell may have gaps between its marks, so its centre is a mean and needn't be a level. Weight in a distant band can pull a mark far out, and the centre too.", "The shares of the highest filled and the lowest empty state are means over any states that are degenerate with them. Those within 0.3 eV can differ, since a flatter band nearby can outweigh that state.", "The rest of the states lies in shells that aren't named, such as most elements' outer s, or in no orbital, as between the atoms. Most metals' empty p shells aren't projected on, so their neighbours' counts and shares take in part of that weight.", "These states are calculated without spin–orbit coupling, which would split Rb 4p.", "The remaining notes are on the crystal's structure and ground state.", "The gap in r²SCAN+rVV10 is typically 20 to 30% too narrow, by our tests."], "structure": {"cell": {"a": 9.619, "b": 6.964, "c": 12.34}, "sites": [["Rb", "4c", 0.0413, 0.25, 0.1654], ["Rb", "4c", 0.3404, 0.25, 0.8909], ["Mo", "4c", 0.2513, 0.25, 0.5733], ["S", "4c", 0.2128, 0.25, 0.3988], ["S", "4c", 0.4757, 0.25, 0.6084], ["S", "8d", 0.1544, 0.5032, 0.6446]], "relaxed_in": "r²SCAN+rVV10", "starting_structure": "a measured one from the Crystallography Open Database"}, "values": {"filled_shells": {"Rb 4p": {"electrons_per_atom": 6.0, "centre_eV": -9.87, "lower_mark_eV": -10.0, "upper_mark_eV": -9.7}, "Mo 4d": {"electrons_per_atom": 4.9, "centre_eV": null, "lower_mark_eV": null, "upper_mark_eV": -2.5}, "S 3p": {"electrons_per_atom": 4.6, "centre_eV": -1.74, "lower_mark_eV": -3.2, "upper_mark_eV": -0.3}}, "shares_within_0.3_eV_of_the_valence_band_top_percent": {"S 3p": 98, "Mo 4d": 1, "the rest": 2}, "shares_within_0.3_eV_of_the_conduction_band_bottom_percent": {"Mo 4d": 52, "S 3p": 39, "the rest": 9}, "shares_of_the_highest_filled_state_percent": {"S 3p": 99, "the rest": 1}, "shares_of_the_lowest_empty_state_percent": {"Mo 4d": 56, "S 3p": 32, "the rest": 13}}, "ground_state": {"method": "r²SCAN+rVV10", "program": "our DFT code", "energy_above_hull_meV_per_atom": 0, "magnetic_order": "none"}, "notes_on_the_results": {"notes": ["Part of Mo 4d lies far down, among the s bands, which pull its lower mark down to −7.6 eV, and can pull its centre too, which comes out at −3.02 eV, so neither is given as a value.", "The highest energy at which Rb 4p holds most of the states is −9.56 eV, and the next band begins 6.05 eV above that."]}, "run_times": {"this_property": ["Our DFT code, r²SCAN+rVV10 single point with density of states (28 atoms, 36 k-points, 240-point k-mesh for the density of states): 1.7 min on 16 vCPUs (AMD EPYC)."]}}